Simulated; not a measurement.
{"formula": "Ta3Rh7", "space_group": "C2/m", "property": "electric field gradients and quadrupole couplings", "method": {"name": "r²SCAN", "program": "dft", "known_error": "In our tests on 74 crystals, 83 quadrupole couplings of various elements lay typically 10% from the measured ones, and within 25% four times in five, though small ones can be far off."}, "notes": ["The gradients are for atoms at rest. Vzz is the tensor's principal value of largest size. A coupling is the size of eQVzz/h, for the isotope's tabulated quadrupole moment Q (Stone, IAEA, INDC(NDS)-0833, 2021). A site's number counts its element's sites in the structure's order.", "Spin–orbit coupling is left out, which can move the gradients at and beside Ta. In our tests it moved some heavy elements' by next to nothing, and Bi's in Bi₂Se₃ by over half."], "caution": "Some of these results are doubtful; see the notes after them.", "values": {"sites": {"Ta1": {"Vzz_1e21_V_per_m2": -3.94, "asymmetry": 0.37, "Vzz_axis": "along a (towards a neighbouring Rh)", "isotope": "181Ta", "quadrupole_coupling_size_MHz": 302, "highest_NQR_line_MHz": 63.8}, "Ta2": {"Vzz_1e21_V_per_m2": 4.64, "asymmetry": 0.54, "Vzz_axis": "at 58° to its shortest bond (to Rh)", "isotope": "181Ta", "quadrupole_coupling_size_MHz": 356, "highest_NQR_line_MHz": 74.0}, "Rh1": {"Vzz_1e21_V_per_m2": -4.39, "asymmetry": 0.84}, "Rh2": {"Vzz_1e21_V_per_m2": 3.21, "asymmetry": 0.42}, "Rh3": {"Vzz_1e21_V_per_m2": -3.19, "asymmetry": 0.11}, "Rh4": {"Vzz_1e21_V_per_m2": -4.29, "asymmetry": 0.33}}}, "structure": {"cell": {"a": 14.17, "b": 3.897, "c": 5.483, "beta": 103.08}, "sites": [["Ta", "2a", 0, 0, 0], ["Ta", "4i", 0.1914, 0, 0.6236], ["Rh", "2c", 0, 0, 0.5], ["Rh", "4i", 0.203, 0, 0.1201], ["Rh", "4i", 0.3976, 0, 0.6856], ["Rh", "4i", 0.4023, 0, 0.1919]], "relaxed_in": "r²SCAN", "starting_structure": "a calculated one from the Alexandria database"}, "ground_state": {"method": "r²SCAN", "program": "dft", "energy_above_hull_meV_per_atom": 19, "magnetic_order": "none"}, "notes_on_the_results": {"notes": ["By Löwdin's projections, Ta1's d orbitals hold 3.80 electrons, and dxy + dx²−y² − (dxz + dyz)/2 − dz² is −0.05, with z along the axis of Vzz; Ta2's d orbitals hold 3.83 electrons, and dxy + dx²−y² − (dxz + dyz)/2 − dz² is +0.01, with z along the axis of Vzz. These counts move charge from anions to cations, so they compare only between sites with like neighbours, and to about 0.03 electron. A positive imbalance makes Vzz more positive, but uneven p orbitals, which aren't counted, often outweigh it.", "At Rh1, Rh2, Rh3 and Rh4, a coarser mesh of k-points may change the gradient by up to a quarter, or by 0.04 × 10²¹ V/m² where it is small.", "Where the asymmetry is near 1, Vzz's sign and axis say little."]}, "run_times": {"this_property": ["r²SCAN single point with electric field gradients, 2 runs (10 atoms): 33 s (1,440 k-points) and 69 s (3,000 k-points) on 16 vCPUs (AMD EPYC).", "r²SCAN single point (10 atoms, 648 k-points): 21 s on 16 vCPUs (AMD EPYC).", "Together these used 33 vCPU-minutes."]}}